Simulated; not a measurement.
{"formula": "Na2Ag2PuTe4", "space_group": "C2/m", "property": "magnetic ground state among collinear orders", "method": {"name": "r²SCAN+rVV10", "program": "dft", "known_error": "On compounds of Ce, Yb and the actinides in our tests, it told rightly whether a magnet has a net moment or is an antiferromagnet in 29 of 41, and gave moments to 30 of 43 that have no magnetic order."}, "notes": ["The moments are spins alone, and a site's is that within a sphere whose radius is about 0.4 of its atom's shortest bond.", "A label such as Te1 counts that element's sites, in the structure's order.", "The values with spin–orbit coupling rest on a further run, with no atom moved and the spins started along c. All the others leave it out. A small change in an actinide's spin doesn't show that the coupling matters little.", "A partly filled 5f shell has several states in r²SCAN, and a calculation can end in one that is up to 0.1 eV per atom above the lowest, with another gap and another ranking of the magnetic orders. In our tests, r²SCAN's volumes for metals with moments on plutonium ran from 6% too small to 10% too large.", "The moments on plutonium are the spins alone, without the orbital moment, which opposes the spin and is usually as large or larger. The real moments on plutonium, and their order, may be quite different, and in many such metals they vanish. With five 5f electrons plutonium's real moment is about 1 μB at most, and with six it is zero, so a larger spin here doesn't mean a larger real moment.", "The fillings of the 5f orbitals in these states weren't compared, so some of the difference between them may not be a coupling of the spins.", "DFT can miss strong correlation in the 5f bands of plutonium, so the real states at the Fermi level may be quite different.", "r²SCAN+rVV10 can give a metal moments that are too large, or that the real one lacks, and can choose the wrong order."], "caution": "Some of these results are doubtful; see the notes after them.", "values": {"magnetic_order": "antiferromagnetic", "kind_of_order_is_decided_in_this_method": true, "net_moment_μB_per_formula_unit": 0.0, "site_moments_μB": {"Pu": [4.75, -4.75], "Te1": [0.05, -0.05], "Te2": [0.1, -0.1]}, "with_spin_orbit": {"sizes_of_spin_moments_μB": {"Pu": 4.51}}, "without_it_on_the_same_k_points": {"sizes_of_spin_moments_μB": {"Pu": 4.74}}, "list_of_orders": [{"order": "the ground state's order (spins opposed in none of the Pu–Pu pairs at 4.35 Å, all at 8.12 Å and all at 8.18 Å)", "energy_meV_per_magnetic_atom": -30}, {"order": "spins opposed in none of the Pu–Pu pairs at 4.35 Å, all at 8.12 Å and half at 8.18 Å", "energy_meV_per_magnetic_atom": -23}, {"order": "spins opposed in none of the Pu–Pu pairs at 4.35 Å, all at 8.12 Å and none at 8.18 Å", "energy_meV_per_magnetic_atom": -18.1}, {"order": "spins opposed in none of the Pu–Pu pairs at 4.35 Å, none at 8.12 Å and all at 8.18 Å", "energy_meV_per_magnetic_atom": -11.4}, {"order": "parallel spins", "energy_meV_per_magnetic_atom": 0}, {"order": "spins opposed in all of the Pu–Pu pairs at 4.35 Å, all at 8.12 Å and half at 8.18 Å", "energy_meV_per_magnetic_atom": 12.2}]}, "structure": {"cell": {"a": 15.746, "b": 4.362, "c": 8.084, "beta": 113.81}, "sites": [["Na", "4i", 0.129, 0, 0.5716], ["Ag", "4i", 0.3131, 0, 0.0024], ["Pu", "2a", 0, 0, 0], ["Te", "4i", 0.2125, 0, 0.236], ["Te", "4i", 0.4963, 0, 0.2635]], "relaxed_in": "r²SCAN+rVV10", "starting_structure": "a calculated one from the Alexandria database"}, "ground_state": {"method": "r²SCAN+rVV10", "program": "dft", "energy_above_hull_meV_per_atom": 18}, "notes_on_the_results": {"notes": ["By their coarse meshes of k-points, the list's energies can be several meV off.", "Spins are parallel out to 4.36 Å, and opposed in all of the Pu–Pu pairs at 8.08 Å and in all at 8.17 Å.", "This is the lowest state found from seven collinear starts. The list's distances and energies, per Pu, are from rougher runs with fewer k-points, on the structure relaxed from parallel spins. With the two compared states relaxed and with the full k-points, this state lies 30 meV per Pu below parallel spins. The list leaves out further states, from +16.4 up.", "Spin–orbit coupling takes the ground state's density of states at the Fermi level from 0.30 to 0.39 per eV per atom."]}}